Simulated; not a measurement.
{"formula": "CoIr3", "space_group": "P-6m2", "property": "magnetocrystalline anisotropy and orbital moments", "method": {"name": "r²SCAN with spin–orbit coupling, in the projected form, by second variation, summed by tetrahedra", "program": "dft", "known_error": "On 20 ferromagnetic metals in our tests, given their measured structures and orders, it had the measured easy direction for 16 and the anisotropy constant within a factor of two for 10, but another order can reverse its sign. r²SCAN has no unique form for spins that can tilt. On 60 random magnets with small cells, in the DFT code but with smearing, older PAW data and coarser k-meshes, the spin–orbit part in its multicollinear form, which we trust less, differed from the projected form's by a median of 21%, and had the other sign for 6. In the projected form, second variation came within 10% of self-consistent runs for 56 of the 58 of those that had both."}, "notes": ["With so heavy an element, second variation can be a third off a self-consistent result.", "The anisotropy is for 0 K, and includes the dipolar energy. We haven't tested the orbital moments against measurements.", "An element's sites are numbered as they come in the structure.", "The remaining notes are on the crystal's structure and ground state.", "r²SCAN puts the magnetic metals Cr, Fe and Co too low in energy beside many of their compounds, so one that has been made can seem unstable, most of all where that element is among its competing phases.", "r²SCAN can give a metal moments that are too large, or that the real one lacks, and can choose the wrong order."], "caution": "The crystal's structure or ground state is in some doubt; see the notes after the results.", "values": {"anisotropy_constant_MJ_per_m3": 3.13, "anisotropy_energy_meV_per_magnetic_atom": 1.1, "easy_axis": "c", "direction_is_clear_of_the_k_point_error": true, "orbital_moments_μB": {"spins along c": {"Co": 0.099, "Ir2": 0.017}, "spins along a": {"Co": 0.072, "Ir2": 0.024}}}, "structure": {"cell": {"a": 2.7, "c": 8.592}, "sites": [["Co", "1a", 0, 0, 0], ["Ir", "1b", 0, 0, 0.5], ["Ir", "2h", "1/3", "2/3", 0.2393]], "relaxed_in": "r²SCAN", "starting_structure": "a calculated one from the Alexandria database"}, "ground_state": {"method": "r²SCAN", "program": "dft", "energy_above_hull_meV_per_atom": 48, "magnetic_order": "antiferromagnetic", "kind_of_order_is_decided_in_this_method": false}, "notes_on_the_results": {"notes": ["In the calculated order, spins are parallel out to 8.10 Å, and opposed in all of the Co–Co pairs at 8.59 Å and in all at 9.01 Å. The real crystal's pattern can be another.", "Spin–orbit coupling is added to the collinear state by second variation. In r²SCAN the spin moments within atomic spheres are Co ±2.14, Ir2 ±0.33 μB. The magnetic atoms are taken to be those of Co.", "The easy axis is c. Spins at right angles to it, along a, cost 1.06 meV per magnetic atom more, so K = 3.13 MJ/m³, to within about 0.64 from the k-points and how they are summed.", "In meV per magnetic atom, the energy along a less that along c is made of +0.73 from spin–orbit coupling in second variation with smearing, +0.43 from removing the smearing and −0.10 from the dipolar fields between the atoms (without a sample's shape). Half the change in each element's spin–orbit energy is Co −0.53, Ir +0.77. That splits what two elements cause together equally between them, and would add up to the first part if second order were exact. Here the shares add up to +0.24, which is far from it, so they are at best a rough guide to which element causes the anisotropy.", "Orbital moments are means over a site's atoms, projected on orthogonalised (Löwdin) atomic orbitals, in second variation, and positive where parallel to the atom's spin.", "The dipolar part is summed over the spin density of the run without spin–orbit coupling. It leaves out each atom's field on itself, taking an atom to be all the points that lie nearest to it.", "In its projected form, r²SCAN sees the spin density only along the direction that is being tested, so a tilt of the spins away from that direction has no exchange field.", "By the DFT code's own check, second variation's spin–orbit part may be off even in sign, through terms of higher order in the coupling or too coarse a k-mesh.", "The finest k-mesh has 15,876 points. The directions' energies are summed on it by tetrahedra, which have no smearing but converge more slowly with the k-mesh. The density, the spin and orbital moments and the elements' shares have a Gaussian smearing of 0.1 eV. The PAW data and the cutoff, of 627 eV, are the defaults of the DFT code.", "The remaining notes are on the crystal's structure and ground state.", "Another structure of this formula, one built by analogy with a form of NiIr₃, in space group I4/mmm, lies 45 meV per atom below the crystal.", "The magnetic order is undecided, since the lowest states are too close to rank with confidence."]}, "run_times": {"this_property": ["r²SCAN single point (8 atoms, 588 k-points, spin-polarised): 42 s on 4 vCPUs (Intel Xeon).", "NumPy and SciPy, dipolar sum over the spin density: 4 s on 4 vCPUs (Intel Xeon).", "r²SCAN single point with force-theorem magnetic anisotropy, continued from the converged state, 2 runs (8 atoms, 588 k-points, spin-polarised): 5.3 min (4,704-point k-mesh for the non-self-consistent bands) and 11 min (15,876-point k-mesh for the non-self-consistent bands) on 4 vCPUs (Intel Xeon).", "Together these used 69 vCPU-minutes."]}}